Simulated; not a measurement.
{"formula": "ZrNi4Ag", "space_group": "F-43m", "property": "relaxed structure and formation energy", "method": {"name": "r²SCAN", "program": "dft", "known_error": "On alloys and other crystals with few anions or none in our tests, it missed measured formation enthalpies by 0.05 eV per atom and volumes by 1.5% on average. Its competing phases and elements may have used any of our builds. Put on one zero, their energies agreed within 0.13 meV per atom in nine of ten, but about one magnetic run in fifty ended in another state."}, "notes": ["A learned potential took the relaxation's first steps, and DFT finished it. No distortion of lower symmetry was looked for, except any that an order of spins or orbitals brings, so the crystal may be unstable against one.", "The hull is built from a list of measured and predicted phases of these elements, in the same method. Most of those were relaxed by a learned potential and then loosely by DFT, which in a few left the potential's cell as it was.", "In our tests the cohesive energies of 22 transition metals missed by 0.4 eV per atom on average, and a compound carries its elements' errors in proportion.", "The states at the Fermi level are averaged over about 0.1 eV.", "The formation energy is relative to ω-Zr (lower in r²SCAN than its usual form), ferromagnetic fcc Ni and fcc Ag.", "Our list of phases has no other structure of this formula, so none was compared."], "caution": "Some of these results are doubtful; see the notes after them.", "structure": {"cell": {"a": 6.781}, "sites": [["Zr", "4a", 0, 0, 0], ["Ni", "16e", 0.6243, 0.6243, 0.6243], ["Ag", "4c", 0.25, 0.25, 0.25]], "relaxed_in": "r²SCAN", "before_relaxation": {"source": "a calculated one, made by putting other elements into a structure from the Materials Project or the Crystallography Open Database and relaxing it with the learned potential PET-OMat", "space_group": "F-43m", "cell": {"a": 6.833}, "sites": [["Zr", "4a", 0, 0, 0], ["Ni", "16e", 0.6245, 0.6245, 0.6245], ["Ag", "4c", 0.25, 0.25, 0.25]]}}, "values": {"formation_energy_eV_per_atom": -0.318, "energy_above_hull_meV_per_atom": 0, "cohesive_energy_eV_per_atom": 4.85, "band_gap_eV": 0.0, "states_at_fermi_level_per_eV_per_atom": 0.61, "unenhanced_sommerfeld_coefficient_mJ_per_K2_per_mol_of_atoms": 1.44, "density_g_per_cm3": 9.24, "volume_Å3_per_atom": 12.99, "magnetic_order": "none", "kind_of_order_is_decided_in_this_method": false, "list_of_orders": [{"order": "parallel spins (0.2 μB on Ni)", "energy_meV_per_magnetic_atom": 0}, {"order": "no moments", "energy_meV_per_magnetic_atom": 5.6}], "dimensions_of_bonding": 3, "is_polar": false, "nearest_neighbours_Å": {"Ni–Ni": 2.38, "Ni–Ag": 2.81, "Zr–Ni": 2.81}, "neighbours": {"Zr": "12 Ni at 2.81 Å and 4 Ag at 2.94 Å", "Ni": "6 Ni (3 at 2.38 and 3 at 2.41 Å), 3 Ag at 2.81 Å and 3 Zr at 2.81 Å [icosahedron]", "Ag": "12 Ni at 2.81 Å and 4 Zr at 2.94 Å"}, "lowest_mixture_of_other_formulas": [{"formula": "Zr2Ni7", "space_group": "C2/m", "share_of_atoms": 0.5, "formation_energy_eV_per_atom": -0.402, "structure_is_from": "the Materials Project"}, {"formula": "ZrNi5", "space_group": "F-43m", "share_of_atoms": 0.333, "formation_energy_eV_per_atom": -0.302, "structure_is_from": "the Materials Project"}, {"formula": "Ag", "share_of_atoms": 0.167}], "energy_above_that_mixture_meV_per_atom": -16}, "notes_on_the_results": {"notes": ["The relaxed crystal is itself among the listed phases, one from Alexandria.", "The magnetic order is undecided, since the lowest states are too close to rank with confidence. One of them has a net moment of 0.5 μB per formula unit, and the values are for another.", "This is the lowest state found from seven collinear starts. The list's distances and energies, per Ni, are from rougher runs with fewer k-points, on the structure relaxed from parallel spins. With the full k-points, and relaxed only where that promised a gain, this state lies 1.2 meV per Ni below parallel spins. Relaxing this order promised next to no gain, so its structure is the one to which the parallel start relaxed."]}, "run_times": {"relaxation_and_ground_state": ["The learned potential PET-OMat, first guess at the structure, which DFT may not use (6 atoms): 9 s on 4 vCPUs (AMD EPYC).", "r²SCAN single point (6 atoms, 5×5×5 k-mesh, spin-polarised): 12 s on 4 vCPUs (AMD EPYC).", "r²SCAN relaxation (6 atoms, 8×8×8 k-mesh, spin-polarised, 5 steps): 19 s on 4 vCPUs (AMD EPYC).", "r²SCAN single point, 10 runs: from 5 s (6 atoms, 8×8×8 k-mesh, light settings) to 59 s (12 atoms, 256 k-points, spin-polarised, light settings) on 4 vCPUs (AMD EPYC), summing to 4.8 min.", "r²SCAN single point with band energies (6 atoms, 8×8×8 k-mesh, bands at 108 k-points): 11 s on 4 vCPUs (AMD EPYC).", "Together these used 22 vCPU-minutes."]}}